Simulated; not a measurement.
{"what": "the Si 2p XPS line at a defect", "defect": "interstitial H", "place": "4.2 Å into the Si₀.₅Ge₀.₅ from interface 1, the (001) interface of Si₀.₅Ge₀.₅ under Si", "stack": "Si₀.₅Ge₀.₅ on Si(001)", "series": ["XPS lines: interstitial H in a stack of Si₀.₅Ge₀.₅ on Si(001), by its depth at interface 1, the (001) interface of Si₀.₅Ge₀.₅ under Si"], "model": "The clean cell has 240 atoms and is 12.2 × 12.2 Å in the plane. It repeats 17 Å of Si₀.₅Ge₀.₅ and 16 Å of Si, with no vacuum. The cell is a coherent (001) superlattice of 17 Å of Si₀.₅Ge₀.₅ and 16 Å of Si, with Si's r²SCAN lattice constant in the plane (a = 5.444 Å). The Si₀.₅Ge₀.₅ is compressed by 1.9%. The alloy is quasi-random, with nearly its mean composition in each plane, and its band edges are those of a small cell that was chosen to match larger random ones'. It was built from the ideal lattices, and r²SCAN relaxed its atoms and, with the alloy ordered, its period.", "method": "XPS binding energies by ΔSCF in VASP 6.6.1, with plane waves to 420 eV and PAW potentials, in the screened hybrid HSE06, the meta-GGA r²SCAN and the GGA PBEsol, each self-consistent. A binding energy is the total energy with one core electron taken from one atom, less the ground state's, with the atoms held. The valence electrons relax about the hole. The hole is spherical and has no spin, and the other core electrons are frozen, so there are no multiplets, spin–orbit splittings, satellites or widths. The structures were relaxed beforehand in our DFT code's HSE06. The runs have the one k-point (¼, ¼, ¼). The electron leaves the cell, and the hole's periodic images are removed by this study's own solution of Komsa and Pasquarello's model, with the layers' calculated optical permittivities. That leaves a lone hole at its nearest interface, with the thick layer on each side going on for ever, and with any layer of under 8.5 Å between them as it is. No layer has free carriers. The defect has the lowest form that a search found near its site, from starts that were built by rule or proposed by learned potentials. It's named as it was built, and its bonds show what it became. Only a few of the added and near atoms have a hole. Most near ones were picked for a bond to an added atom or for the largest change of their potential in our DFT code, so they aren't typical. Each charge has the spin that a search for lower electronic states found in our DFT code, and keeps it with the hole. Of the charges that stayed at the defect, those given are up to three that HSE06 has lowest as the Fermi level crosses the gap of Si₀.₅Ge₀.₅, with the one at its top, and the neutral one of a bare O vacancy. None under −4 was tried, and those over +4 only for some impurities and added protons. The defect's own images are removed by that model too, with static permittivities, and its cell is lined up with the clean stack at the far atoms. The PAW files are Ge_d_GW, H and Si_GW. VASP's warning from BRMIX comes once, as a charged cell's run starts from neutral atoms' densities, and is harmless there. Where mixing didn't settle, a run went on by direct minimisation, and any error from FEXCP is that first try's.", "known_errors": "Against measurements, this study's HSE06 values (r²SCAN's at metals) were off on average by 0.32 eV (28.4%) in 55 shifts of atoms at interfaces or defects (with the right sign in 50 of the 51 of 0.3 eV or more), 0.33 eV (12.1%) in 16 shifts between layers (with the right sign in 16 of the 16 of 0.3 eV or more) and 0.42 eV (42% of a typical shift of 1 eV) in 38 lines counted from another element's or from a metal's Fermi level. Our marks are 25% with nine right signs in ten for each of the first two groups, and 0.5 eV for the third. By those, the first misses. Without GeO₂'s values, whose miss led us to change Ge's PAW file, the first group was 0.29 eV (26.6%) off, and the first misses. 49 more measured values have no calculated one. A measured peak's assignment to a bonding is itself often inferred, and some were measured on another shell, as Ga's and Ge's 3d. Of the shifts in the first two groups, Si's 36 were 0.20 eV (10.8%) off. As a test of the frozen core, HSE06's shifts between gas molecules were set against all-electron ΔSCF in PySCF: Si 2p was, on average over 5 shifts, 0.26 eV (12%) too large. In r²SCAN, a cell of twice the area moved six shifts in three clean stacks by up to 0.04 eV (4% of a shift of 1 eV), and a 4 × 4 mesh of k-points by up to 0.01. A shift between two layers includes this model's interface dipole. Its error can only be judged from the band offsets, which have the functional's own error too. In our DFT code's HSE06 its barrier for holes from Si₀.₅Ge₀.₅ into Si, as a mean over its interfaces, is 0.15 eV (42%) over one laboratory's measurement. Over this study's defects the size checks average 0.02, 0.03 and 0.07 eV at charges 0, ±1 and ±2 (about 9, 3 and 6% of the initial-state changes), though far-reaching forms have none. At ±3 and ±4, where few have one, the correction for the defect's images averages 0.4 eV (25%). No higher charge has one, so those are the least sure. ", "notes": ["No value is given where the hole pulls an empty level under the filled ones, and draws electrons into it, which sudden photoemission need not do. That is so in HSE06, r²SCAN and PBEsol for Si92 in charge +1 and Si81 in charge +1."], "conventions": "A shift is positive where the binding energy is higher, and counts from a layer's mean line in the clean stack: Si 2p from that of the Si₀.₅Ge₀.₅. A mean line is that of the layer's regular inner atoms, with their mean initial state and the mean screening of up to three of them. A shift's initial-state part is that of the core's Kohn–Sham level in the ground state, and its final-state part is the rest, which comes from how the hole is screened. Each binding energy is calculated as a difference from the same line in a gas, and put on an absolute scale by the measured Si 2p at 107.3 eV in SiH₄ (as given in Ozaki, arXiv:1607.05544, 2016). A shift uses no measured value. The valence edge of Si₀.₅Ge₀.₅ is its bulk's, at the layer's middle in the clean stack, in each functional's own bands, and a crystal's includes spin–orbit coupling. Its distance from this cell's last filled level is our DFT code's, with r²SCAN's for PBEsol. A measurement from the Fermi level is higher by that level's height over the edge. An IAO charge is an atom's charge in our DFT code's intrinsic atomic orbitals, in HSE06, without the hole. Atoms keep their numbers in the clean stack. A depth counts from the plane that divides two layers, which an interface's own atoms can lie on either side of. Interface 1 is the (001) interface of Si₀.₅Ge₀.₅ under Si. Interface 2 is the (001) interface of Si under Si₀.₅Ge₀.₅. Added atoms follow the last. A change is an atom's binding energy with the defect, less its own in the clean stack. Places in Å count from the defect's centre, with z across the layers. A size check is what a cell of twice the area, relaxed again, would add to a line's initial-state part, going by the potential at that atom in our DFT code's HSE06. The values don't include it.", "mean_lines_of_the_clean_stack": [{"line": "Si 2p", "layer": "Si₀.₅Ge₀.₅", "inner_atoms": 40, "of_which_a_hole_counts_in_the_mean": 1, "shift_eV": "the zero", "Si 2p binding energy from the valence edge of Si₀.₅Ge₀.₅, eV": {"HSE06": 99.62, "r²SCAN": 99.75, "PBEsol": 100.04}, "standard_deviation_of_their_initial_state_shifts_in_PBEsol_eV": 0.05, "slope_of_the_layer's_initial_state_shifts_along_z_in_PBEsol_eV_per_nm": 0.0, "part of the line that is screening by the other layers, in the continuum model, eV": 0.0}, {"line": "Si 2p", "layer": "Si", "inner_atoms": 80, "of_which_a_hole_counts_in_the_mean": 1, "shift_eV": {"HSE06": 0.0, "r²SCAN": 0.0, "PBEsol": 0.0}, "Si 2p binding energy from the valence edge of Si₀.₅Ge₀.₅, eV": {"HSE06": 99.62, "r²SCAN": 99.74, "PBEsol": 100.04}, "standard_deviation_of_their_initial_state_shifts_in_PBEsol_eV": 0.01, "slope_of_the_layer's_initial_state_shifts_along_z_in_PBEsol_eV_per_nm": 0.0, "part of the line that is screening by the other layers, in the continuum model, eV": 0.0}], "the_same_atoms_in_the_clean_stack": [{"atom": "Si92", "place": "3.5 Å into the Si₀.₅Ge₀.₅ from interface 1", "bonds_angstrom": {"Si109": 2.347, "Si90": 2.35, "Si102": 2.36, "Si81": 2.364}, "iao_charge": 0.0, "Si 2p shift, eV": {"HSE06": 0.0, "r²SCAN": -0.01, "PBEsol": -0.01}, "parts_of_PBEsol's_shift_eV": {"initial_state": -0.06, "final_state": 0.05}}, {"atom": "Si80", "place": "6.3 Å into the Si₀.₅Ge₀.₅ from interface 1", "bonds_angstrom": {"Si90": 2.34, "Ge84": 2.374, "Ge69": 2.388, "Ge65": 2.39}, "iao_charge": 0.07, "Si 2p shift, eV": {"HSE06": 0.03, "r²SCAN": 0.04, "PBEsol": 0.04}, "parts_of_PBEsol's_shift_eV": {"initial_state": 0.06, "final_state": -0.02}}, {"atom": "Si81", "place": "4.9 Å into the Si₀.₅Ge₀.₅ from interface 1", "bonds_angstrom": {"Si96": 2.345, "Si71": 2.347, "Si77": 2.354, "Si92": 2.364}, "iao_charge": 0.0, "Si 2p shift, eV": {"HSE06": -0.03, "r²SCAN": -0.04, "PBEsol": -0.04}, "parts_of_PBEsol's_shift_eV": {"initial_state": -0.09, "final_state": 0.05}}], "with_the_defect": [{"charge": "+1", "net_spin_moment_mu_B": 0, "Fermi levels at which our DFT code's HSE06 has it lowest of the charges that stayed at the defect, in eV over the valence edge of Si₀.₅Ge₀.₅ where that layer comes nearest, in a gap of 0.73 eV": [0.0, 0.25], "place": "4.2 Å into the Si₀.₅Ge₀.₅ from interface 1", "new_bonds_angstrom": {"Si81–H241": 1.59, "Si92–H241": 1.59}, "broken_bonds_angstrom": {"Si81–Si92": 3.18}, "atoms_with_a_hole": [{"atom": "Si92", "which": "bonded to the added H", "place": "3.3 Å into the Si₀.₅Ge₀.₅ from interface 1", "bonds_angstrom": {"H241": 1.595, "Si109": 2.322, "Si90": 2.332, "Si102": 2.338}, "iao_charge": 0.22, "size_check_eV": 0.0}, {"atom": "Si80", "which": "4.0 Å from the defect's centre", "place": "6.3 Å into the Si₀.₅Ge₀.₅ from interface 1", "bonds_angstrom": {"Si90": 2.34, "Ge84": 2.371, "Ge65": 2.392, "Ge69": 2.392}, "iao_charge": 0.07, "Si 2p shift, eV": {"HSE06": 0.31, "r²SCAN": 0.3, "PBEsol": 0.26}, "parts_of_PBEsol's_shift_eV": {"initial_state": 0.3, "final_state": -0.04}, "change_eV": {"HSE06": 0.28, "r²SCAN": 0.26, "PBEsol": 0.23}, "parts_of_PBEsol's_change_eV": {"initial_state": 0.24, "final_state": -0.01}, "size_check_eV": 0.0}, {"atom": "Si81", "which": "bonded to the added H", "place": "5.1 Å into the Si₀.₅Ge₀.₅ from interface 1", "bonds_angstrom": {"H241": 1.595, "Si71": 2.325, "Si96": 2.326, "Si77": 2.332}, "iao_charge": 0.22, "size_check_eV": 0.0}], "near_atoms_angstrom": {"H241": [0.0, 0.0, 0.0], "Si92": [-0.49, 1.17, 0.97], "Si81": [0.35, -1.27, -0.91], "Si90": [-1.02, 2.72, -0.69], "Si96": [0.86, -2.81, 0.76], "Si77": [2.09, -0.38, -2.17], "Si102": [1.44, 1.51, 2.24], "Si71": [-1.6, -1.63, -2.13], "Si109": [-2.25, 0.29, 2.2], "Ge87": [3.86, 0.21, -0.67], "Ge97": [3.25, 2.08, 0.78], "Ge72": [0.86, 3.26, -2.05], "Si62": [1.42, 1.44, -3.5], "Si80": [-2.79, 2.07, -2.07], "Ge106": [2.68, -2.15, 2.15], "Ge89": [-3.39, -2.19, -0.65], "Ge101": [-1.0, -3.38, 2.12]}, "PBEsol's initial-state changes of the near atoms' lines, with no hole, eV": {"Si92 2p": 0.8, "Si81 2p": 0.8, "Si90 2p": 0.29, "Si96 2p": 0.29, "Si77 2p": 0.27, "Si102 2p": 0.28, "Si71 2p": 0.27, "Si109 2p": 0.27, "Ge87 2p": 0.23, "Ge97 2p": 0.24, "Ge72 2p": 0.24, "Si62 2p": 0.24, "Si80 2p": 0.24, "Ge106 2p": 0.24, "Ge89 2p": 0.24, "Ge101 2p": 0.24}}, {"charge": "−1", "net_spin_moment_mu_B": 0, "Fermi levels at which our DFT code's HSE06 has it lowest of the charges that stayed at the defect, in eV over the valence edge of Si₀.₅Ge₀.₅ where that layer comes nearest, in a gap of 0.73 eV": [0.25, 0.73], "place": "5.1 Å into the Si₀.₅Ge₀.₅ from interface 1", "new_bonds_angstrom": {"Si80–H241": 1.62}, "atoms_with_a_hole": [{"atom": "Si92", "which": "2.5 Å from the defect's centre", "place": "3.5 Å into the Si₀.₅Ge₀.₅ from interface 1", "bonds_angstrom": {"Si90": 2.34, "Si109": 2.35, "Si102": 2.357, "Si81": 2.365}, "iao_charge": 0.02, "Si 2p shift, eV": {"HSE06": -0.32, "r²SCAN": -0.32, "PBEsol": -0.28}, "parts_of_PBEsol's_shift_eV": {"initial_state": -0.33, "final_state": 0.05}, "change_eV": {"HSE06": -0.32, "r²SCAN": -0.32, "PBEsol": -0.27}, "parts_of_PBEsol's_change_eV": {"initial_state": -0.27, "final_state": 0.0}, "size_check_eV": -0.01}, {"atom": "Si80", "which": "bonded to the added H", "place": "6.0 Å into the Si₀.₅Ge₀.₅ from interface 1", "bonds_angstrom": {"H241": 1.624, "Si90": 2.311, "Ge84": 2.354, "Ge69": 2.374, "Ge65": 2.615}, "iao_charge": 0.13, "Si 2p shift, eV": {"HSE06": -0.43, "r²SCAN": -0.42, "PBEsol": -0.39}, "parts_of_PBEsol's_shift_eV": {"initial_state": -0.41, "final_state": 0.02}, "change_eV": {"HSE06": -0.46, "r²SCAN": -0.46, "PBEsol": -0.42}, "parts_of_PBEsol's_change_eV": {"initial_state": -0.48, "final_state": 0.06}, "size_check_eV": -0.01}, {"atom": "Si81", "which": "2.8 Å from the defect's centre", "place": "4.9 Å into the Si₀.₅Ge₀.₅ from interface 1", "bonds_angstrom": {"Si71": 2.346, "Si96": 2.346, "Si77": 2.35, "Si92": 2.365}, "iao_charge": 0.01, "Si 2p shift, eV": {"HSE06": -0.28, "r²SCAN": -0.28, "PBEsol": -0.24}, "parts_of_PBEsol's_shift_eV": {"initial_state": -0.29, "final_state": 0.05}, "change_eV": {"HSE06": -0.26, "r²SCAN": -0.24, "PBEsol": -0.2}, "parts_of_PBEsol's_change_eV": {"initial_state": -0.2, "final_state": 0.0}, "size_check_eV": 0.0}], "near_atoms_angstrom": {"H241": [0.0, 0.0, 0.0], "Si80": [-0.42, 1.28, -0.91], "Si71": [0.68, -2.01, -1.18], "Si92": [1.87, 0.43, 1.63], "Ge99": [-1.83, -0.78, 1.68], "Si90": [1.31, 2.25, 0.28], "Ge69": [0.07, -0.24, -2.66], "Ge84": [-2.46, 1.07, 0.25], "Si81": [2.46, -1.37, 0.22], "Ge89": [-1.16, -2.61, 0.23], "Si109": [0.05, -0.15, 3.0], "Ge65": [-1.18, 3.27, -2.42], "Ge72": [3.1, 2.85, -1.16], "Ge100": [0.65, 4.09, 1.61], "Ge74": [-4.26, 0.45, -1.23], "Si52": [1.9, 0.42, -4.02], "Si77": [4.24, -0.8, -1.2]}, "PBEsol's initial-state changes of the near atoms' lines, with no hole, eV": {"Si80 2p": -0.48, "Si71 2p": -0.27, "Si92 2p": -0.27, "Ge99 2p": -0.28, "Si90 2p": -0.37, "Ge69 2p": -0.36, "Ge84 2p": -0.31, "Si81 2p": -0.2, "Ge89 2p": -0.22, "Si109 2p": -0.18, "Ge65 2p": -0.56, "Ge72 2p": -0.19, "Ge100 2p": -0.16, "Ge74 2p": -0.15, "Si52 2p": -0.22, "Si77 2p": -0.16}}], "agreement_of_the_functionals_on_the_changes": {"margin": 0.1, "all methods": {"on_each_atom's_sign": {"agree": 4, "disagree": 0}, "on_each_pair's_order": {"agree": 5, "disagree": 0, "too_close_to_tell": 1}}, "r²SCAN against HSE06": {"on_each_atom's_sign": {"agree": 4, "disagree": 0}, "on_each_pair's_order": {"agree": 5, "disagree": 0, "too_close_to_tell": 1}, "mean_difference": 0.0, "mean_absolute_difference_as_percent_of_the_mean_size": 3.0, "mean_absolute_difference_in_changes_between_atoms_as_percent_of_their_mean_size": 5.3}, "PBEsol against HSE06": {"on_each_atom's_sign": {"agree": 4, "disagree": 0}, "on_each_pair's_order": {"agree": 5, "disagree": 0, "too_close_to_tell": 1}, "mean_difference": 0.025, "mean_absolute_difference_as_percent_of_the_mean_size": 15.2, "mean_absolute_difference_in_changes_between_atoms_as_percent_of_their_mean_size": 14.9}}, "median minutes for one hole on 32 CPUs, with each functional starting from the last one's orbitals": {"PBEsol": 7.1, "r²SCAN": 9.3, "HSE06": 50.0}, "run_times": ["single points of the ground state in VASP, in PBEsol, then r²SCAN, then HSE06, 3 runs (240 to 241 atoms): 4,098 to 5,219 s each on 32 vCPUs (AMD EPYC).", "single points with a core hole in VASP, in PBEsol, then r²SCAN, then HSE06, 11 runs (240 to 241 atoms): 1,836 to 6,354 s each on 32 vCPUs (AMD EPYC, Intel Xeon)."]}